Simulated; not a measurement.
{"formula": "Sc(OH)3", "space_group": "R-3", "property": "elastic stiffness", "method": {"name": "r²SCAN, from the stresses under strains of about 1% with the atoms relaxed, at 0 K", "program": "dft", "known_error": "In our tests of r²SCAN on semiconductors and insulators without moments, the bulk modulus was typically 6% from the measured one (167 crystals), and the shear modulus 4%, mostly too high (57)."}, "notes": ["The constants are the independent ones, in Voigt's notation, with x along a and y in the plane of a and b.", "The first three moduli are a polycrystal's, as Hill's means of Reuss's and Voigt's bounds, and they give the sound speeds and the Debye temperature. The hydrostatic bulk modulus is a single crystal's, in the limit of zero pressure. The minimum conductivity is Cahill's estimate of what vibrations alone would carry in the same solid fully disordered, at high temperature, and isn't the crystal's.", "An elastically stable crystal can still have unstable vibrations.", "The remaining notes are on the crystal's structure and ground state.", "The gap in r²SCAN is typically 20 to 30% too narrow, by our tests."], "values": {"bulk_modulus_GPa": 77.0, "shear_modulus_GPa": 51.6, "young_modulus_GPa": 127, "poisson_ratio": 0.23, "elastically_stable": true, "elastic_constants_GPa": {"C11": 143, "C12": 35.8, "C13": 53.1, "C33": 124, "C44": 67.9, "C14": -21.6, "C15": -2.5}, "density_g_per_cm3": 2.63, "hydrostatic_bulk_modulus_GPa": 77.0, "bulk_modulus_bounds_GPa": [77.0, 77.0], "shear_modulus_bounds_GPa": [47.6, 55.6], "universal_anisotropy_index": 0.85, "bulk_over_shear_modulus": 1.49, "young_moduli_along_x_y_z_GPa": [109, 109, 92.3], "linear_compressibilities_along_x_y_z_per_TPa": [4.3, 4.3, 4.38], "longitudinal_sound_speed_km_per_s": 7.45, "transverse_sound_speed_km_per_s": 4.43, "mean_sound_speed_km_per_s": 4.91, "debye_temperature_K": 711, "minimum_lattice_thermal_conductivity_W_per_m_K": 2.2}, "measured": ["Measured on Sc(OH)3 (Im-3): density 2.65 g/cm³."], "structure": {"cell": {"a": 11.159, "c": 6.752}, "sites": [["Sc", "3a", 0, 0, 0], ["Sc", "9e", 0.5, 0, 0], ["O", "18f", 0.0106, 0.161, 0.1797], ["O", "18f", 0.0508, 0.2744, 0.5979], ["H", "18f", 0.0242, 0.6005, 0.6515], ["H", "18f", 0.0723, 0.8829, 0.735]], "relaxed_in": "r²SCAN", "starting_structure": "a calculated one from the Materials Project"}, "ground_state": {"method": "r²SCAN", "program": "dft", "energy_above_hull_meV_per_atom": 0, "magnetic_order": "none"}, "run_times": {"this_property": ["r²SCAN relaxation in a fixed cell for the elastic constants, 5 runs (28 atoms, 80 k-points): from 25 s (3 steps) to 74 s (5 steps) on 4 vCPUs (Intel Xeon), summing to 4.0 min."]}}